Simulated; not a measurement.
{"formula": "Sr3Ga3Ge2SbO14", "space_group": "P321", "property": "Pockels effect", "method": {"name": "r²SCAN perturbation theory for χ⁽²⁾, the Raman tensors, the Born charges and the vibrations at Γ, in a clamped cell at 0 K and at low optical frequency", "program": "The DFT code, with our own scripts for combining those by Veithen, Gonze and Ghosez's formula", "known_error": "In our tests on ten bulk crystals with gaps over 1.5 eV in r²SCAN, a main entry was typically 16% from the measured one and 0.6 to 1.3 times it, but three or four times off against films of AlN and GaN, and other entries were rougher."}, "notes": ["r is in Voigt's notation, with x along a and z along c. Symmetry gives the entries that aren't listed, and all change sign in the inverted crystal.", "Each largest value is over all polarisations of the light and directions of the field. The field's sense, which isn't given, is the one that makes r positive, and its parts' signs follow that.", "A field E changes the refractive index n by −n³rE/2.", "A direction in square brackets is a lattice vector's.", "The values leave out spin–orbit coupling.", "The remaining notes are on the crystal's structure and ground state.", "The gap in r²SCAN is typically 20 to 30% too narrow, by our tests."], "values": {"largest_r_pm_per_V": 1.1, "largest_n3r_pm_per_V": 6.36, "largest_n3r_over_the_permittivity_along_the_field_pm_per_V": 0.59, "of_the_largest_r": {"light_polarised": "along [1 −1 −1]", "field": "along [110]", "electrons_part_pm_per_V": 0.41, "ions_part_pm_per_V": 0.68, "clamped_permittivity_along_the_field": 10.8, "vibrations_that_give_most": [{"frequency_cm-1": 177, "part_pm_per_V": 0.24, "kinetic_energy": "35% on O, 29% on Sr, 23% on Ge and 11% on Ga"}, {"frequency_cm-1": 110, "part_pm_per_V": 0.24, "kinetic_energy": "40% on Sr, 23% on Ga, 18% on Sb and 12% on O"}, {"frequency_cm-1": 336, "part_pm_per_V": 0.2, "kinetic_energy": "74% on O and 21% on Ge"}]}, "r_pm_per_V": {"r11": 0.94, "r41": 0.42}, "electrons_parts_pm_per_V": {"r11": 0.46, "r41": 0.0}, "ions_parts_pm_per_V": {"r11": 0.47, "r41": 0.42}, "refractive_indices_for_light_polarised": {"across c": 1.793, "along c": 1.819}}, "structure": {"cell": {"a": 8.38, "c": 5.13}, "sites": [["Sr", "3e", 0.4284, 0, 0], ["Ga", "3f", 0.7548, 0, 0.5], ["Ge", "2d", "1/3", "2/3", 0.4715], ["Sb", "1a", 0, 0, 0], ["O", "2d", "1/3", "2/3", 0.8059], ["O", "6g", 0.0897, 0.2187, 0.769], ["O", "6g", 0.16, 0.6974, 0.3239]], "relaxed_in": "r²SCAN", "starting_structure": "a calculated one from the Materials Cloud three-dimensional crystals database, as copied in the data set Massive Atomic Diversity"}, "ground_state": {"method": "r²SCAN", "program": "dft", "energy_above_hull_meV_per_atom": 0, "magnetic_order": "none"}, "notes_on_the_results": {"notes": ["The electrons' response keeps r²SCAN's own gap, which is about 3.9 eV on its k-mesh, though a mesh can miss the band edges. The cell is clamped, as above its acoustic resonances, so the part that a piezoelectric strain adds is left out.", "The product n³r is largest for about the same light and field as r.", "The ratio of n³r to the clamped permittivity along the field is largest for about the same light and field as r."]}, "run_times": {"this_property": ["r²SCAN DFPT Raman tensors and χ⁽²⁾ with their ground state (23 atoms, 12 k-points, 45-point k-mesh for the density and further k-points of its own for the field's response): 82 s on 16 vCPUs (AMD EPYC).", "r²SCAN DFPT Γ-point phonons, permittivity and Born charges with their ground state (23 atoms, 36 k-points, further k-points of its own for the field's response): 70 s on 16 vCPUs (AMD EPYC).", "Together these used 41 vCPU-minutes."]}}